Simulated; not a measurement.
{"formula": "YScAg2", "space_group": "P4/mmm", "property": "electric field gradients and quadrupole couplings", "method": {"name": "r²SCAN", "program": "dft", "known_error": "In our tests on 74 crystals, 83 quadrupole couplings of various elements lay typically 10% from the measured ones, and within 25% four times in five, though small ones can be far off."}, "notes": ["The gradients are for atoms at rest. Vzz is the tensor's principal value of largest size. A coupling is the size of eQVzz/h, for the isotope's tabulated quadrupole moment Q (Stone, IAEA, INDC(NDS)-0833, 2021)."], "caution": "Some of these results are doubtful; see the notes after them.", "structure": {"cell": {"a": 3.509, "c": 7.088}, "sites": [["Y", "1a", 0, 0, 0], ["Sc", "1b", 0, 0, 0.5], ["Ag", "2h", 0.5, 0.5, 0.2763]], "relaxed_in": "r²SCAN", "starting_structure": "a calculated one from the Alexandria database"}, "values": {"sites": {"Y": {"Vzz_1e21_V_per_m2": -3.02, "asymmetry": 0.0}, "Sc": {"Vzz_1e21_V_per_m2": 0.94, "asymmetry": 0.0, "Vzz_axis": "along c", "isotope": "45Sc", "quadrupole_coupling_size_MHz": 5.03, "highest_NQR_line_MHz": 1.08}, "Ag": {"Vzz_1e21_V_per_m2": -1.69, "asymmetry": 0.0}}}, "ground_state": {"method": "r²SCAN", "program": "dft", "energy_above_hull_meV_per_atom": 8, "magnetic_order": "none"}, "notes_on_the_results": {"notes": ["At Y and Ag, a coarser mesh of k-points may change the gradient by up to a quarter, or by 0.04 × 10²¹ V/m² where it is small."]}, "run_times": {"this_property": ["r²SCAN single point with electric field gradients (4 atoms, 11,264 k-points): 14 s on 16 vCPUs (AMD EPYC).", "r²SCAN single point with electric field gradients (4 atoms, 4,536 k-points): 23 s on 4 vCPUs (AMD EPYC).", "Together these used 5.3 vCPU-minutes."]}}